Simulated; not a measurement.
{"material": "R-3m B₁₃C₂(01-15) on P4/mmm TiAlN₂(001) [rock salt (100)]", "family": "joints between two conductors", "design": {"substrate": "TiAlN2", "film": "B13C2", "fit": 1}, "method": "One abrupt interface between two stoichiometric slabs in vacuum, at 0 K, with the film strained to the substrate. Indices are on the axes of each space group's standard setting. Each crystal was relaxed beforehand in r²SCAN+rVV10 in VASP. The learned potential PET-MAD ranked its faces and endings, and with D3 chose the arrangement, and but for magnetic metals and some other magnets set the film's thinning and inner displacements and each slab's far face, which DFT holds as they are. r²SCAN+rVV10 in our DFT code (PAW, 480 eV, dipole correction) relaxed up to 6 Å on each side of the interface, and the same atoms of each slab alone, for up to three pairs of endings. The values are those of the pair with the highest work of separation less the cost of its two cuts, which is the potential's less what the bare slabs gain in DFT.", "check_against_measurements": {"summary": "The works were compared with published values for 30 pairs. The 6 pairs of solid elements, whose values rest on estimated surface energies, were 0.27 J/m² off (root mean square), but the 24 of a metal on a carbide, nitride or boride, mostly measured as liquid drops and then raised by 28% (the median by which the solid metals' calculated surface energies exceed their liquids' measured surface tensions), were 1.3 J/m² too high on average, and their differences hardly beat predicting none (1.15 against 1.26 J/m²). The work functions of 41 faces, nearly all of elements, were 0.31 eV off, and 0.11 eV too low on average. Works between other compounds, and the distance, are unchecked. About a fifth of the library was added after this comparison: most of its magnets, ordered alloys and semimetals, every crystal of over 24 atoms, and those with Pr, Nd or a noble gas.", "properties": {"work of separation": {"bar": "missed, with an error in a change of 1.18 J/m², against a bar of 0.45 and 1.44 for predicting no change", "least_change_taken_as_resolved": "1.45 J/m²"}, "contact potential": {"bar": "missed, with an error in a change of 0.41 eV, against a bar of 0.30 and 0.82 for predicting no change", "least_change_taken_as_resolved": "0.45 eV"}}}, "warnings": ["Under this face, TiAlN₂'s ordered cell has planes with unlike shares of Al and Ti, where a random alloy's are alike. So its bare levels and the values belong to this ordering and ending, and needn't be the alloy's.", "TiAlN₂ is a small ordered cell, which stands for a crystal whose mixed atoms are usually disordered.", "Nothing tests how far the two crystals would react in time, or whether this interface could be grown. Other faces, endings or oxygen contents can give very different values."], "caution": "Some of these results are doubtful; see the notes after them.", "substrate": {"formula": "TiAlN2", "space_group": "P4/mmm", "lattice_lengths_A": [2.923, 2.923, 4.207], "face": "(001)", "cells_in_the_ending": 1, "outer_planes_before_relaxing": "TiN, AlN at 2.1 Å", "on_the_relaxed_bare_face": "each element's outermost atom lies at a depth of 0.0 Å for N, 0.0 Å for Ti and 2.1 Å for Al", "bare_work_function_eV": 1.67}, "film": {"formula": "B13C2", "space_group": "R-3m", "lattice_lengths_A": [5.644, 5.644, 12.078], "face": "(01-15)", "cells_in_the_ending": 1, "outer_planes_before_relaxing": "B₃, B₃ at 0.4 Å, B₃ at 0.7 Å, B₂C at 1.3 Å", "on_the_relaxed_bare_face": "each element's outermost atom lies at a depth of 0.0 Å for B and 1.3 Å for C", "note": "The lattice lengths are the unstrained crystal's, and the bare levels the strained film's.", "bare_work_function_eV": 4.83}, "fit": "1 cell of B₁₃C₂(01-15) on 6 of TiAlN₂(001), with [2-1-10] along [100], in 51.3 Å² and 147 atoms; the film is strained by +3.6% and −3.5% in the plane and +0.4% along its normal", "values": {"work_of_separation_J_per_m2": 3.05, "shortest_distance_across_A": 1.54, "contact_potential_eV": 3.15}, "standard_errors": {"work_of_separation_J_per_m2": 0.04, "contact_potential_eV": 0.35, "shortest_distance_across_A": 0.07}, "definitions": {"work_of_separation_J_per_m2": "The energy to part the interface into two relaxed slabs, with the film still strained.", "shortest_distance_across_A": "The shortest distance between an atom of the substrate and one of the film.", "contact_potential_eV": "The film's work function less the substrate's, on the bare faces that join.", "standard_errors": "Rough allowances for tied endings, a field in a slab, charge in r²SCAN's bands or a semimetal's gap on the k-mesh. They aren't statistical, and leave out the method's own error."}, "search": ["the learned potential PET-MAD, with D3's dispersion, relaxed 48 placings of 6 pairs of endings, and has a work of separation of 3.12 J/m² for this one", "TiAlN₂ ends, before relaxing and in one cell of its face, in TiN, AlN at 2.1 Å", "B₁₃C₂ ends, before relaxing and in one cell of its face, in B₃, B₃ at 0.4 Å, B₃ at 0.7 Å, B₂C at 1.3 Å", "TiAlN₂'s indices are on its ordered cell's axes, and its (001) is the (100) face of its parent rock salt"], "other_endings": ["in the same DFT with B₁₃C₂ ending in B₂C, B₂C at 0.3 Å, B₃ at 0.9 Å, B₃ at 1.3 Å, which ranks 0.03 J/m² behind: contact potential +3.86 eV and work of separation 2.97 J/m², with a bare work function of 5.53 eV for B₁₃C₂ and B–N nearest across (its joined cell's furthest atom, of Ti, moved 0.63 Å)", "in the same DFT with B₁₃C₂ ending in B₂C, B₃ at 0.9 Å, B₃ at 1.3 Å, B₃ at 1.6 Å, which ranks 0.29 J/m² behind: contact potential +3.54 eV and work of separation 2.83 J/m², with a bare work function of 5.22 eV for B₁₃C₂ and B–N nearest across (its joined cell's furthest atom, of B, moved 0.98 Å)", "another pair of endings ties with the first, in this ranking or in the potential's alone, so its values could have come first"], "bonding": "shortest distance across 1.54 Å (B–N, the film's atom first); contacts within 1.17 times their covalent radii and 0.7 Å of both atoms' shortest: B–N 3.9 per nm² at 1.54–1.55 Å, B–Ti 21.5 per nm² at 2.09–2.67 Å, C–Ti 3.9 per nm² at 2.23–2.36 Å", "structure": {"cell_A": [[-5.847, 0.0, 0.0], [-2.923, -8.77, 0.0], [0.0, 0.0, 35.84]], "symbols": "Al N Ti N Al N Ti N Al N Ti N Al N Ti N Al N Ti N Al N Ti N Al N Ti N Al N Ti N Al N Ti N Al N Ti N Al N Ti N Al N Ti N Al N Ti N Al N Ti N Al N Ti N Al N Ti N Al N Ti N Al N Ti N C B B B B C B B B B B B B B B C B B B B C B B B B B B B B B C B B B B C B B B B B B B B B C B B B B C B B B B B B B B B C B B B B C B B B B B B B B B", "substrate_atoms": 72, "positions_from_the_learned_potential_A": [[-5.85, -5.84, 6.82], [-4.39, -4.38, 6.73], [-4.39, -4.39, 8.89], [-5.85, -5.85, 8.9], [-5.85, -5.85, 10.98], [-4.39, -4.39, 10.98], [-4.38, -4.37, 13.08], [-5.85, -5.84, 13.04], [-5.8, -5.86, 15.19], [-4.39, -4.33, 15.11], [-4.38, -4.53, 17.85], [-5.77, -5.81, 17.09], [-5.85, -2.92, 6.82], [-4.39, -1.46, 6.73], [-4.39, -1.46, 8.89], [-5.85, -2.92, 8.9], [-5.85, -2.92, 10.98], [-4.39, -1.46, 10.98], [-4.38, -1.48, 13.08], [-5.85, -2.93, 13.01], [-5.79, -2.93, 15.29], [-4.38, -1.51, 15.12], [-4.38, -1.25, 17.79], [-5.8, -2.93, 17.39], [-2.92, -5.84, 6.82], [-1.47, -4.38, 6.73], [-1.46, -4.39, 8.89], [-2.92, -5.85, 8.9], [-2.92, -5.85, 10.98], [-1.46, -4.39, 10.98], [-1.46, -4.37, 13.09], [-2.92, -5.84, 13.04], [-2.96, -5.86, 15.19], [-1.46, -4.35, 15.17], [-7.31, -4.57, 17.29], [-2.99, -5.81, 17.09], [-2.92, -2.92, 6.82], [-1.47, -1.46, 6.73], [-1.46, -1.46, 8.89], [-2.92, -2.92, 8.9], [-2.92, -2.92, 10.98], [-1.46, -1.46, 10.98], [-1.46, -1.48, 13.08], [-2.92, -2.93, 13.01], [-2.97, -2.93, 15.28], [-1.46, -1.52, 15.12], [-1.46, -1.34, 17.2], [-2.96, -2.93, 17.38], [-5.85, -8.77, 6.82], [-4.39, -7.31, 6.73], [-4.39, -7.31, 8.89], [-2.92, -0.0, 8.9], [-2.92, 0.0, 10.98], [-4.39, -7.31, 10.98], [-4.38, -7.31, 13.08], [-2.92, -0.01, 13.04], [-5.88, -8.74, 15.17], [-4.38, -7.32, 15.09], [-4.38, -7.36, 17.66], [-2.94, -0.02, 17.06], [-2.92, -8.77, 6.82], [-7.31, -7.31, 6.73], [-7.31, -7.31, 8.89], [-0.0, -0.0, 8.9], [0.0, 0.0, 10.98], [-7.31, -7.31, 10.98], [-7.31, -7.3, 13.08], [-5.84, -0.01, 13.04], [-8.73, -8.74, 15.17], [-7.31, -7.29, 15.1], [-7.31, -7.31, 17.57], [-5.83, -0.03, 17.06], [-4.34, -3.55, 29.11], [-5.71, -2.97, 28.84], [-2.95, -3.22, 28.79], [-3.04, -1.04, 28.52], [-5.69, -1.19, 28.63], [-4.39, -0.51, 28.67], [-6.51, -6.44, 28.08], [-2.27, -6.46, 28.07], [-1.4, -3.53, 28.28], [-1.42, -0.71, 27.98], [-4.45, -4.45, 27.99], [-7.3, -7.93, 27.84], [-7.34, -5.06, 27.56], [-2.31, -2.18, 27.48], [-6.44, -2.18, 27.45], [-4.39, -8.19, 27.0], [-5.8, -7.44, 26.88], [-2.98, -7.44, 26.88], [-2.98, -5.7, 26.68], [-5.81, -5.7, 26.68], [-4.4, -4.96, 26.63], [-3.46, -2.23, 26.12], [-5.3, -2.23, 26.1], [-7.31, -8.08, 26.04], [-7.32, -5.22, 25.78], [-1.47, -0.12, 25.74], [-4.39, -3.69, 25.67], [-4.38, -0.87, 25.4], [-2.38, -6.71, 25.34], [-6.41, -6.72, 25.34], [-1.46, -3.97, 24.82], [-2.9, -3.23, 24.74], [-5.87, -3.23, 24.74], [-5.87, -1.5, 24.55], [-2.9, -1.5, 24.55], [-1.46, -0.74, 24.45], [-3.45, -6.77, 23.94], [-5.32, -6.77, 23.94], [-4.39, -3.85, 23.89], [-4.39, -1.02, 23.64], [-7.31, -4.65, 23.56], [-4.38, -8.24, 23.49], [-4.39, -5.41, 23.25], [-5.31, -2.51, 23.16], [-3.46, -2.51, 23.16], [-7.31, -8.57, 22.6], [-2.88, -7.8, 22.62], [-5.88, -7.8, 22.62], [-5.88, -6.05, 22.41], [-2.89, -6.05, 22.4], [-7.31, -5.31, 22.28], [-6.34, -2.63, 21.74], [-2.43, -2.63, 21.74], [-4.38, -8.48, 21.76], [-4.38, -5.56, 21.5], [-4.38, -0.12, 21.17], [-1.46, -4.08, 21.27], [-1.46, -1.24, 21.04], [-5.28, -7.08, 21.1], [-3.48, -7.09, 21.1], [-4.38, -4.53, 20.24], [-5.78, -3.66, 20.32], [-2.99, -3.66, 20.32], [-2.96, -1.89, 20.21], [-5.81, -1.89, 20.21], [-4.39, -1.13, 20.03], [-6.07, -7.05, 19.55], [-2.71, -7.05, 19.55], [-1.46, -4.27, 19.55], [-1.46, -1.33, 19.34], [-4.39, -6.24, 19.71], [-7.31, -8.37, 19.53], [-7.31, -5.9, 19.33], [-2.37, -2.87, 18.81], [-6.4, -2.87, 18.81]], "relaxed_positions_A": [[-5.85, -5.84, 6.82], [-4.39, -4.38, 6.73], [-4.39, -4.39, 8.89], [-5.85, -5.85, 8.9], [-5.85, -5.85, 10.98], [-4.39, -4.39, 10.98], [-4.38, -4.36, 13.1], [-5.85, -5.84, 13.05], [-5.81, -5.86, 15.23], [-4.38, -4.33, 15.13], [-4.38, -4.62, 17.94], [-5.76, -5.84, 17.11], [-5.85, -2.92, 6.82], [-4.39, -1.46, 6.73], [-4.39, -1.46, 8.89], [-5.85, -2.92, 8.9], [-5.85, -2.92, 10.98], [-4.39, -1.46, 10.98], [-4.39, -1.49, 13.11], [-5.85, -2.93, 13.01], [-5.8, -2.94, 15.38], [-4.39, -1.5, 15.17], [-4.35, -1.21, 17.82], [-5.8, -2.94, 17.47], [-2.92, -5.84, 6.82], [-1.47, -4.38, 6.73], [-1.46, -4.39, 8.89], [-2.92, -5.85, 8.9], [-2.92, -5.85, 10.98], [-1.46, -4.39, 10.98], [-1.46, -4.37, 13.11], [-2.92, -5.84, 13.05], [-2.97, -5.86, 15.25], [-1.46, -4.36, 15.21], [-7.3, -4.6, 17.4], [-3.02, -5.85, 17.14], [-2.92, -2.92, 6.82], [-1.47, -1.46, 6.73], [-1.46, -1.46, 8.89], [-2.92, -2.92, 8.9], [-2.92, -2.92, 10.98], [-1.46, -1.46, 10.98], [-1.46, -1.49, 13.11], [-2.92, -2.92, 13.01], [-2.97, -2.93, 15.39], [-1.46, -1.53, 15.15], [-1.44, -1.32, 17.32], [-2.97, -2.93, 17.45], [-5.85, -8.77, 6.82], [-4.39, -7.31, 6.73], [-4.39, -7.31, 8.89], [-2.92, -0.0, 8.9], [-2.92, 0.0, 10.98], [-4.39, -7.31, 10.98], [-4.38, -7.31, 13.09], [-2.93, -0.01, 13.06], [-5.87, -8.74, 15.21], [-4.38, -7.32, 15.09], [-4.41, -7.33, 17.76], [-2.91, 0.0, 17.08], [-2.92, -8.77, 6.82], [-7.31, -7.31, 6.73], [-7.31, -7.31, 8.89], [-0.0, -0.0, 8.9], [0.0, 0.0, 10.98], [-7.31, -7.31, 10.98], [-7.31, -7.3, 13.1], [-5.84, -0.01, 13.05], [-8.74, -8.74, 15.23], [-7.31, -7.29, 15.13], [-7.3, -7.29, 17.61], [-5.85, 0.0, 17.13], [-4.34, -3.54, 29.17], [-5.71, -2.96, 28.9], [-2.95, -3.2, 28.85], [-3.04, -1.02, 28.58], [-5.7, -1.18, 28.7], [-4.39, -0.5, 28.73], [-6.51, -6.43, 28.14], [-2.27, -6.45, 28.14], [-1.4, -3.52, 28.34], [-1.42, -0.7, 28.05], [-4.45, -4.44, 28.06], [-7.3, -7.92, 27.91], [-7.34, -5.05, 27.62], [-2.31, -2.17, 27.54], [-6.44, -2.17, 27.52], [-4.39, -8.18, 27.06], [-5.8, -7.43, 26.95], [-2.98, -7.43, 26.94], [-2.98, -5.69, 26.74], [-5.82, -5.69, 26.74], [-4.4, -4.95, 26.7], [-3.46, -2.21, 26.18], [-5.3, -2.21, 26.17], [-7.31, -8.07, 26.11], [-7.32, -5.21, 25.85], [-1.47, -0.11, 25.8], [-4.39, -3.68, 25.73], [-4.39, -0.85, 25.46], [-2.38, -6.7, 25.41], [-6.41, -6.7, 25.4], [-1.46, -3.96, 24.89], [-2.9, -3.22, 24.8], [-5.87, -3.21, 24.8], [-5.87, -1.48, 24.61], [-2.9, -1.49, 24.61], [-1.47, -0.73, 24.51], [-3.45, -6.76, 24.0], [-5.32, -6.76, 24.0], [-4.39, -3.84, 23.95], [-4.39, -1.01, 23.7], [-7.31, -4.64, 23.63], [-4.39, -8.23, 23.55], [-4.38, -5.38, 23.31], [-5.31, -2.49, 23.24], [-3.48, -2.49, 23.24], [-7.31, -8.56, 22.64], [-2.9, -7.78, 22.66], [-5.87, -7.79, 22.66], [-5.85, -6.04, 22.47], [-2.9, -6.04, 22.45], [-7.3, -5.29, 22.34], [-6.37, -2.58, 21.83], [-2.44, -2.6, 21.83], [-4.37, -8.44, 21.8], [-4.37, -5.55, 21.55], [-4.43, -0.23, 21.23], [-1.48, -4.05, 21.37], [-1.48, -1.22, 21.13], [-5.24, -7.08, 21.15], [-3.45, -7.06, 21.11], [-4.46, -4.47, 20.29], [-5.82, -3.59, 20.42], [-3.01, -3.65, 20.38], [-2.96, -1.89, 20.27], [-5.85, -1.85, 20.27], [-4.38, -1.15, 20.05], [-6.21, -7.04, 19.72], [-2.32, -7.1, 19.82], [-1.48, -4.22, 19.63], [-1.49, -1.32, 19.41], [-4.74, -6.03, 19.79], [-7.22, -8.43, 19.49], [-7.26, -5.82, 19.27], [-2.39, -2.86, 18.88], [-6.41, -2.85, 18.89]], "largest_force_eV_per_A": 0.032}, "notes_on_the_results": {"warnings": ["The joined cell has rearranged, moving an atom of B in B₁₃C₂ by 1.2 Å, and another search could end elsewhere.", "Alone, the slab of B₁₃C₂ has rearranged, moving an atom of B by 1.3 Å. Its bare levels are that slab's, and the work is measured against it."]}, "run_times": ["structure search with the learned potential PET-MAD and D3 (147 atoms): 520 s on 16 vCPUs (AMD EPYC).", "r²SCAN+rVV10 relaxation of a slab in our DFT code, 8 runs (72 to 147 atoms): 73 to 723 s each on 16 vCPUs (Intel Xeon).", "r²SCAN+rVV10 single point of a slab in our DFT code, 7 runs (72 to 147 atoms): 43 to 229 s each on 16 vCPUs (Intel Xeon)."]}